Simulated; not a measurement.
{"formula": "LaCuOTe", "space_group": "P4/nmm", "property": "relaxed structure and ground state", "method": {"name": "PBE", "program": "VASP 6.6.1", "in_general": "The crystal is relaxed with density functional theory in VASP, a plane-wave PAW code, using PBE, a GGA functional, with spin. DFT starts from a learned potential's guess (PET-MAD or PET-OMat) where that lies near the starting structure, and from the starting structure too where the guess goes far. A few collinear magnetic orders are tried wherever a moment survives, and the relaxation keeps the starting symmetry unless such an order lowers it. All this is at 0 K, for perfectly ordered crystals, without zero-point energy, spin–orbit coupling, a Hubbard U or long-range dispersion forces. VASP gives the energies, forces and stresses, and our own optimiser moves the atoms and the cell, with the stress corrected for the finite cutoff.", "caveats": ["Spin–orbit coupling, which is left out, may narrow this gap. In our tests on 257 tellurides, pooled over methods from PBE and r²SCAN to hybrids and G₀W₀, it took 0.2 eV off the gap in the median, and up to 0.6."]}, "structure": {"origin_choice": 2, "cell": {"a": 4.189, "c": 9.431}, "sites": [["La", "2c", 0.25, 0.25, 0.3744], ["Cu", "2a", 0.75, 0.25, 0], ["O", "2b", 0.75, 0.25, 0.5], ["Te", "2c", 0.25, 0.25, 0.8249]], "relaxed_in": "PBE", "starting_structure": "a calculated one from the Materials Project", "before_relaxation": {"space_group": "P4/nmm", "origin_choice": 2, "cell": {"a": 4.183, "c": 9.385}, "sites": [["La", "2c", 0.25, 0.25, 0.3737], ["Cu", "2a", 0.75, 0.25, 0], ["O", "2b", 0.75, 0.25, 0.5], ["Te", "2c", 0.25, 0.25, 0.8244]]}}, "values": {"volume_Å3_per_atom": 20.69, "density_g_per_cm3": 6.94, "formation_energy_eV_per_atom": -1.885, "band_gap_eV": 1.2, "least_direct_gap_eV": 1.2, "magnetic_order": "none"}, "notes_on_the_results": {"notes": ["Relaxed LaCuOTe: space group P4/nmm, 8 atoms in the primitive cell, 20.69 Å³ per atom, 6.94 g/cm³", "Neighbours: La has 4 O at 2.41 Å and 4 Te at 3.51 Å [LaO₄Te₄ square antiprism; 1 more Te at 4.25 Å]. Cu has 4 Te at 2.67 Å and 4 Cu at 2.96 Å [CuTe₄ tetrahedron, angles 103 to 113°]. O has 4 La at 2.41 Å. Te has 4 Cu at 2.67 Å and 4 La at 3.51 Å. The shortest La–La distance is 3.79 Å.", "Formation energy: −1.885 eV per atom, from double hcp La (space group P6_3/mmc), fcc Cu (space group Fm-3m), O₂ molecules and trigonal Te (space group P3_121).", "Magnetism: no moments survive from a start with parallel spins.", "Band gap (PBE): 1.20 eV, direct, at Γ. Spin–orbit coupling, which is left out, may narrow this gap. In our tests on 257 tellurides, pooled over methods from PBE and r²SCAN to hybrids and G₀W₀, it took 0.2 eV off the gap in the median, and up to 0.6."]}, "run_times": {"this_calculation": ["VASP, PBE single point, 2 runs (8 atoms): 43 s (32 k-points, spin-polarised, light settings) and 78 s (128 k-points) on 16 vCPUs (AMD EPYC).", "The learned potential PET-OMat, finite-difference Hessian to precondition DFT's relaxation (8 atoms): 11 s on 4 vCPUs (AMD EPYC).", "VASP, PBE relaxation (8 atoms, 32 k-points, 2 steps): 73 s on 16 vCPUs (AMD EPYC).", "VASP, PBE single point with band energies (8 atoms, 64 k-points, bands at 61 k-points): 89 s on 16 vCPUs (AMD EPYC).", "Together these used 76 vCPU-minutes."]}}